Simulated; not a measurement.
{"formula": "Ba3Bi2", "space_group": "P-3m1", "property": "band gap", "method": {"name": "HSE06, without phonons or spin–orbit coupling, but for the values that name the coupling", "program": "dft", "known_error": "In our tests on 56 compounds of Tl, Pb or Bi, HSE06 without spin–orbit coupling missed the measured gap by 0.5 eV on average, and was usually too wide."}, "notes": ["The change that spin–orbit coupling makes to the gap is from HSE06 made self-consistent with it.", "In our tests on 16 gaps under 4 eV, HSE06 with the coupling was 0.2 eV narrower than measured on average, and it can be 1 eV narrower in an ionic crystal.", "The remaining notes are on the crystal's structure and ground state.", "The ground state's two gaps alone don't show whether spin–orbit coupling has inverted the bands."], "caution": "Some of these results are doubtful; see the notes after them.", "values": {"band_gap_eV": 0.59, "gap_type": "indirect", "valence_top_at": "Γ", "conduction_bottom_at": "K", "least_direct_gap_eV": 0.81, "least_direct_gap_at": "Γ", "band_gap_with_spin_orbit_eV": 0.38, "least_direct_gap_with_spin_orbit_eV": 0.61}, "structure": {"cell": {"a": 5.972, "c": 7.439}, "sites": [["Ba", "1a", 0, 0, 0], ["Ba", "2d", "1/3", "2/3", 0.304], ["Bi", "2d", "1/3", "2/3", 0.7883]], "relaxed_in": "r²SCAN+rVV10", "starting_structure": "a calculated one from the Alexandria database"}, "ground_state": {"method": "r²SCAN+rVV10", "program": "dft", "energy_above_hull_meV_per_atom": 21, "band_gap_eV": 0.39, "band_gap_with_spin_orbit_eV": 0.23, "magnetic_order": "none"}, "notes_on_the_results": {"notes": ["In so narrow a gap the coupling may have inverted the bands, which this calculation doesn't check.", "The remaining notes are on the crystal's structure and ground state.", "The crystal's relaxation began in space group C2/m with 15 atoms in the primitive cell, and ended within 0.03 Å of the higher symmetry of space group P-3m1.", "The crystal lies 21 meV per atom above another structure of this formula, one built by analogy with a form of Ba₃P₂, in space group I-42d."]}, "run_times": {"this_property": ["HSE06 single point with band energies (5 atoms, 100 k-points, bands at 1 k-point): 18 s on 16 vCPUs (AMD EPYC).", "HSE06 single point (5 atoms, 72 k-points): 12 s on 16 vCPUs (AMD EPYC).", "HSE06+SOC single point (5 atoms, 72 k-points): 79 s on 16 vCPUs (AMD EPYC).", "HSE06+SOC single point with band energies (5 atoms, 72 k-points, bands at 3 k-points): 2.3 min on 16 vCPUs (AMD EPYC).", "Together these used 66 vCPU-minutes."]}}